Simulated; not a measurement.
{"film": "amorphous Ga₂O₃", "defect": "an oxygen vacancy", "method": "Plane-wave PAW DFT in VASP 6.6.1, with the potentials In_d, Ga_d_GW, Zn, O and H, at 450 eV, in a periodic amorphous cell of about 72 metal atoms, made self-consistent at the one k-point (¼, ¼, ¼). Each run begins with a rough one in PBEsol, which in a charged cell gives a BRMIX warning, as it starts from neutral atoms. Every run is a single point at a structure that r²SCAN relaxed in our DFT code, in a cell that a learned potential had quenched. A defect's structure is a minimum from a search about one site. It needn't be the lowest there, nor its charge the stable one. The cell has one defect for about 100 O, and a uniform background cancels any charge. Its O are matched to the perfect film's by the least movement, which also names any vacant site, and a distance from the defect is from the nearest of that site and its H. r²SCAN and LAK are meta-GGAs, and HSE06 is a screened hybrid. A shift is a core electron's binding energy, as XPS sees it, less its element's mean in the perfect cell. An initial-state shift has no hole, and is that of the depth of r²SCAN's 1s level, for the metals too. A shift with the hole comes from the cost in total energy of taking an electron from one atom's O 1s, In 3d, Ga 2p or Zn 2p shell and out of the cell, while the valence electrons relax, without spin, and the atoms and the other core electrons are held. That cost less the 1s level's depth is set against its mean over eight O, or two atoms of that metal, drawn at random from the perfect cell, and the difference is added to the initial-state shift. A defect's cell is aligned with the perfect one on the levels of the half of the atoms that lie furthest from the defect. The atoms described are any hydroxyl's O, the nearest metal to any H on metal and, where electrons are trapped, the nearby metal or pair of metals whose spheres gain most s electrons in r²SCAN. Beside an H, those must also match the metals that hold the electrons in our DFT code. If that leaves no O or no metal, the most changed one is added, which is that within 4 Å whose 1s level the defect moves most, up or down. In, Ga and Zn count as bonded to O within 2.65, 2.35 and 2.5 Å, and to H within 2.45, 2.2 and 2.25, and H to O within 1.3.", "film's_making": "The film is modelled by 8 cubic, periodic and stoichiometric cells of 180 atoms, with no surface and no hydrogen of their own. A learned potential cooled each from a melt, at 10 K/ps from 1,900 to 700 K, at no pressure. r²SCAN relaxed the cells to zero pressure, though a cube keeps a shear stress of about 1 GPa, and aged them: it put a vacancy (neutral, and +2) or a proton at each O, or a hydride beside each metal atom, relaxed, undid that and relaxed again, and kept any form that was over 0.04 eV lower with no O–O or metal–metal bond. A wider search can still find lower ones. A sputtered or ALD film isn't made so, and its structure may differ.", "known_errors": "An initial-state shift can have the wrong sign beside a defect: in our first 450 or so defects, r²SCAN's hole added 0.4 to 1.0 eV at a hydroxyl, and took 0.3 to 1.0 eV from a metal with trapped electrons, 0.2 ± 0.1 from a hydride's metal and 0.1 ± 0.2 from an O beside a vacancy. Beside a charged defect that was alone, with no free carriers, the shifts would be roughly 0.2 eV higher for each positive charge and lower for each negative one, which can be 100% of them, and that isn't added. The few drawn atoms leave the zero of the shifts with a hole unsure by about 0.04 eV, or 8% of a shift of 0.5 eV. In five defects' cells, a cutoff of 600 eV or four k-points moved r²SCAN's shifts by at most 0.01 eV, or 2% of their mean size. Between gases, such shifts were within about 5% of those of PySCF with all electrons, though each metal had only two or three gases. No larger cell was tried, and no second code has repeated a film.", "lab_check": "Against hydroxyls' measured O 1s shifts in eight crystalline hydroxides and oxyhydroxides, r²SCAN's were 14% (0.16 eV) off on average, mostly too small, which passes our bar of 25%. LAK's and HSE06's were 12% off. In amorphous InGaZnO₄, ZnGa₂O₄ and ZnAl₂O₄, seven separations of O 1s from a metal's line, less the same in that metal's own oxide, were 92% (0.23 eV) off in r²SCAN, which misses that bar, though the sources themselves scatter by 0.1 to 0.3 eV. The shifts of metal–metal bonds in GaSe and InSe had the right sign and were 33% too small, but are too few for a test. No shift at a vacancy or a hydride was checked.", "series": "XPS shifts: oxygen vacancies in amorphous Ga₂O₃", "cell": {"name": "cell 3, site 148", "atoms_with_no_defect": "Ga72 O108", "side_Å": 12.74, "film's_density_g/cm³": 5.26}, "charge": "0", "metals_about_the_vacant_site_in_the_perfect_film": "Ga3", "atoms_within_4_Å_of_the_defect_or_described_below,_by_their_numbers_in_this_cell,_xyz_in_Å": "the vacant site: 0.00 0.00 0.00; Ga 33: -0.84 0.96 -0.75; Ga 4: 0.75 -1.05 -1.06; Ga 45: -0.16 0.44 2.18; O 82: 0.98 1.80 1.58; O 114: -1.76 -0.55 2.04; O 125: 1.14 -0.91 2.39; O 142: -1.89 -1.90 -0.96; O 133: 2.58 -0.52 -1.13; O 148: -2.24 1.69 0.57; O 124: 0.81 -0.33 -2.81; O 94: -2.03 0.63 -2.21; O 77: 0.62 -2.89 -0.93; O 95: -0.67 2.85 -1.14; O 172: 1.96 2.26 -1.27; Ga 56: -2.58 -1.80 0.82; Ga 70: 2.73 2.14 0.41; Ga 43: 2.32 0.90 -2.56; Ga 13: -2.62 -1.10 -2.42; O 139: -1.53 -3.35 1.08; O 72: 3.66 0.60 1.17; Ga 10: 2.86 -0.22 2.71; Ga 25: 3.86 -0.95 0.05", "atoms": [{"line": "O 1s of atom 94", "is": "the most changed O within 4 Å", "neighbours_(and_how_many_O_each_metal_has)": "Ga at 1.84 Å (4 O), Ga at 1.90 Å (5 O), Ga at 1.91 Å (3 O)", "from_the_defect_Å": 3.06, "in_the_perfect_film": "Ga at 1.85 Å (4 O), Ga at 1.85 Å (4 O), Ga at 1.93 Å (5 O)", "moved_from_there_Å": 0.04, "initial-state_shift_in_r²SCAN_eV": 0.09, "of_which_the_change_from_the_perfect_film_eV": -0.27, "shift_with_the_hole_eV": {"r²SCAN": 0.01, "LAK": 0.01, "HSE06": 0.01}}, {"line": "Ga 2p of atom 33", "is": "a metal with a share of the trapped electrons", "neighbours": "O at 1.91, 1.93 and 2.07 Å; nearest metal Ga at 2.58 Å", "from_the_defect_Å": 1.48, "in_the_perfect_film": "O at 1.81, 1.85, 1.85 and 1.94 Å; nearest metal Ga at 2.77 Å", "moved_from_there_Å": 0.37, "s_electrons_gained_in_r²SCAN": 0.12, "initial-state_shift_in_r²SCAN_eV": 0.42, "of_which_the_change_from_the_perfect_film_eV": 0.06, "shift_with_the_hole_eV": {"r²SCAN": -0.07, "LAK": -0.05, "HSE06": -0.09}}, {"line": "Ga 2p of atom 4", "is": "a metal with a share of the trapped electrons", "neighbours": "O at 1.85, 1.90 and 1.90 Å; nearest metal Ga at 2.58 Å", "from_the_defect_Å": 1.67, "in_the_perfect_film": "O at 1.80, 1.87, 1.87 and 1.88 Å; nearest metal Ga at 2.90 Å", "moved_from_there_Å": 0.25, "s_electrons_gained_in_r²SCAN": 0.06, "initial-state_shift_in_r²SCAN_eV": 0.27, "of_which_the_change_from_the_perfect_film_eV": 0.16, "shift_with_the_hole_eV": {"r²SCAN": -0.2, "LAK": -0.23, "HSE06": -0.21}}], "other_atoms_within_4_Å": {"columns": "the atom (and its neighbours), its distance from the defect in Å, its initial-state shift in r²SCAN, and the change in that from the perfect film, in eV", "rows": ["Ga 45 (4 O, was 5 O) 2.23 0.65 0.39", "O 82 (Ga3) 2.59 0.15 0.21", "O 114 (Ga3) 2.75 0.25 0.23", "O 125 (Ga3) 2.80 0.56 0.21", "O 142 (Ga3) 2.85 0.04 0.00", "O 133 (Ga3) 2.86 -0.03 -0.06", "O 148 (Ga3) 2.87 0.30 -0.12", "O 124 (Ga3) 2.94 -0.10 -0.19", "O 77 (Ga3) 3.10 0.04 -0.07", "O 95 (Ga3) 3.14 0.03 -0.04", "O 172 (Ga3) 3.24 0.38 -0.04", "Ga 56 (5 O) 3.25 0.18 0.10", "Ga 70 (5 O) 3.49 0.53 0.05", "Ga 43 (5 O) 3.57 -0.02 -0.05", "Ga 13 (4 O) 3.74 0.03 -0.05", "O 139 (Ga3) 3.84 -0.23 0.04", "O 72 (Ga4) 3.89 0.69 0.03", "Ga 10 (5 O, was 4 O) 3.95 0.34 0.10", "Ga 25 (4 O) 3.98 0.04 0.10"]}, "initial-state_shifts_in_r²SCAN_of_the_cell's_107_O": {"mean_change_from_the_perfect_film_of_the_13_within_4_Å_eV": 0.0, "greatest_eV": {"here": 0.98, "at_the_same_sites_in_the_perfect_film": 0.91}, "number_over_+0.8_eV": {"here": 1, "at_the_same_sites_in_the_perfect_film": 1}}, "mean_seconds_for_one_hole_on_16_vCPUs,_with_the_last_two_starting_from_r²SCAN's_orbitals": {"the start in PBEsol": 353, "r²SCAN": 521, "LAK": 510, "HSE06": 3368}, "run_times": ["r²SCAN ground state, with core levels and field gradients, in VASP, 2 runs (179 to 180 atoms): 347 to 475 s each on 16 vCPUs (AMD EPYC, Intel Xeon).", "single points with a core hole in r²SCAN, then LAK, then HSE06, in VASP, 3 runs (179 atoms): 3,910 to 5,706 s each on 16 vCPUs (AMD EPYC, Intel Xeon).", "LAK ground state, with core levels and field gradients, in VASP (179 atoms): 863 s on 16 vCPUs (Intel Xeon).", "HSE06 ground state, with core levels and field gradients, in VASP (179 atoms): 3,761 s on 16 vCPUs (Intel Xeon)."]}